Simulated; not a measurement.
{"formula": "Sc3Pd4In2", "space_group": "P-3m1", "property": "relaxed structure and formation energy", "method": {"name": "r²SCAN", "program": "dft", "known_error": "On alloys and other crystals with few anions or none in our tests, it missed measured formation enthalpies by 0.05 eV per atom and volumes by 1.5% on average. Its competing phases and elements may have used any of our builds. Put on one zero, their energies agreed within 0.13 meV per atom in nine of ten, but about one magnetic run in fifty ended in another state."}, "notes": ["A learned potential took the relaxation's first steps, and DFT finished it. No distortion of lower symmetry was looked for, except any that an order of spins or orbitals brings, so the crystal may be unstable against one.", "The hull is built from a list of measured and predicted phases of these elements, in the same method. Most of those were relaxed by a learned potential and then loosely by DFT, which in a few left the potential's cell as it was.", "In our tests the cohesive energies of 22 transition metals missed by 0.4 eV per atom on average, and a compound carries its elements' errors in proportion.", "The states at the Fermi level are averaged over about 0.1 eV.", "A label such as Sc1 counts that element's sites, in the structure's order.", "The formation energy is relative to hcp Sc (ferromagnetic in r²SCAN, unlike the real metal; the moments lower that metal by about 40 meV per Sc atom), fcc Pd (ferromagnetic in r²SCAN, unlike the real metal; the moments lower that metal by about 10 meV per Pd atom) and tetragonal In.", "Our list of phases has no other structure of this formula, so none was compared."], "structure": {"cell": {"a": 4.622, "c": 8.762}, "sites": [["Sc", "1a", 0, 0, 0], ["Sc", "2d", "1/3", "2/3", 0.4107], ["Pd", "2c", 0, 0, 0.3384], ["Pd", "2d", "1/3", "2/3", 0.0966], ["In", "2d", "1/3", "2/3", 0.7796]], "relaxed_in": "r²SCAN", "before_relaxation": {"source": "a calculated one from the Alexandria database", "space_group": "P-3m1", "cell": {"a": 4.65, "c": 8.82}, "sites": [["Sc", "1a", 0, 0, 0], ["Sc", "2d", "1/3", "2/3", 0.4127], ["Pd", "2c", 0, 0, 0.3383], ["Pd", "2d", "1/3", "2/3", 0.0977], ["In", "2d", "1/3", "2/3", 0.7787]]}}, "values": {"formation_energy_eV_per_atom": -0.813, "energy_above_hull_meV_per_atom": 61, "cohesive_energy_eV_per_atom": 4.51, "band_gap_eV": 0.0, "states_at_fermi_level_per_eV_per_atom": 0.61, "unenhanced_sommerfeld_coefficient_mJ_per_K2_per_mol_of_atoms": 1.43, "density_g_per_cm3": 8.09, "volume_Å3_per_atom": 18.01, "magnetic_order": "none", "dimensions_of_bonding": 3, "is_polar": false, "nearest_neighbours_Å": {"Sc–Pd": 2.74, "Pd–In": 2.78}, "neighbours": {"Sc1": "8 Pd (6 at 2.80 and 2 at 2.97 Å) and 6 In at 3.29 Å", "Sc2": "4 Pd (3 at 2.74 and 1 at 2.75 Å), 3 Sc at 3.09 Å and 4 In (3 at 3.15 and 1 at 3.23 Å)", "Pd1": "4 Sc (3 at 2.74 and 1 at 2.97 Å), 1 Pd at 2.83 Å and 3 In at 2.86 Å", "Pd2": "4 Sc (1 at 2.75 and 3 at 2.80 Å), 4 In (1 at 2.78 and 3 at 2.88 Å) and 3 Pd at 3.16 Å", "In": "7 Pd (1 at 2.78, 3 at 2.86 and 3 at 2.88 Å) and 7 Sc (3 at 3.15, 1 at 3.23 and 3 at 3.29 Å)"}, "lowest_mixture_of_other_formulas": [{"formula": "Sc2Pd2In", "space_group": "P4_2/mnm", "share_of_atoms": 0.556, "formation_energy_eV_per_atom": -0.867, "structure_is_from": "the Materials Project"}, {"formula": "ScPd2In", "space_group": "Fm-3m", "share_of_atoms": 0.444, "formation_energy_eV_per_atom": -0.882, "structure_is_from": "the Materials Project"}], "energy_above_that_mixture_meV_per_atom": 61}, "notes_on_the_results": {"notes": ["No lower state came from starting with parallel or opposed spins."]}, "run_times": {"relaxation_and_ground_state": ["The learned potential PET-MAD, first guess at the structure, which DFT may not use (9 atoms): 10 s on 4 vCPUs (AMD EPYC).", "r²SCAN single point, 8 runs (9 atoms): from 6 s (75 k-points, spin-polarised) to 15 s (648 k-points) on 4 vCPUs (AMD EPYC), summing to 80 s.", "r²SCAN single point, 4 runs (18 atoms, 128 k-points, spin-polarised, light settings): 10 to 49 s each on 16 vCPUs, summing to 88 s.", "r²SCAN relaxation (9 atoms, 288 k-points, 5 steps): 9 s on 16 vCPUs (AMD EPYC).", "r²SCAN single point with band energies (9 atoms, 375 k-points, bands at 161 k-points): 9 s on 16 vCPUs (AMD EPYC).", "Together these used 34 vCPU-minutes."]}}